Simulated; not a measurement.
{"formula": "NaTl2TmF6", "space_group": "C2/m", "property": "Bader charges", "method": {"name": "r²SCAN, with Bader's analysis of the density", "program": "our DFT code", "known_error": "In our tests on ten compounds of lanthanides with 4f in the core, our DFT code's charge on the lanthanide was 0.03 to 0.08 e higher than VASP's, and no other element's differed by more."}, "notes": ["A Bader charge is not an oxidation state: in a salt it's usually smaller, and in an alloy it also counts how the atoms share the space.", "Our own script averages the atoms' charges, and gives any maximum of the density on a bond between two like atoms of a non-metal or metalloid to those atoms.", "The values leave out spin–orbit coupling.", "The remaining notes are on the crystal's structure and ground state.", "Tm is calculated as trivalent, with its 4f electrons held in the core, so their moment and levels are left out. Its PAW file is pslibrary's, regenerated with an added f projector that was set by agreement with VASP.", "Tm's empty 4f level may really lie below the conduction band, and narrow the gap.", "The gap in r²SCAN is usually too narrow, unless a real 4f level lies inside it.", "With spin–orbit coupling a gap in r²SCAN is usually too narrow, so it needn't be nearer the real one than the gap without.", "The ground state's values with spin–orbit coupling are our DFT code's without it, plus the changes that VASP finds in r²SCAN, since our DFT code can't add it with our PAW files that hold 4f electrons in the core."], "caution": "The crystal's structure or ground state is in some doubt; see the notes after the results.", "values": {"mean_charges_e": {"Na": 0.9, "Tl": 0.87, "Tm": 2.32, "F": -0.83}, "mean_basin_volumes_Å3": {"Na": 7.8, "Tl": 28.0, "Tm": 11.7, "F": 15.2}}, "structure": {"cell": {"a": 10.698, "b": 6.167, "c": 6.212, "beta": 125.47}, "sites": [["Na", "2a", 0, 0, 0], ["Tl", "4i", 0.2498, 0, 0.7454], ["Tm", "2d", 0, 0.5, 0.5], ["F", "4i", 0.2584, 0, 0.2114], ["F", "8j", 0.026, 0.2571, 0.2857]], "relaxed_in": "r²SCAN", "starting_structure": "a calculated one from the Alexandria database"}, "ground_state": {"method": "r²SCAN", "program": "our DFT code", "energy_above_hull_meV_per_atom": 20, "magnetic_order_without_4f_moments": "none"}, "notes_on_the_results": {"notes": ["The remaining notes are on the crystal's structure and ground state.", "The crystal's relaxation began in space group P2_1/c with 20 atoms in the primitive cell, and ended within 0.03 Å of the higher symmetry of space group C2/m.", "The ground state's band edges weren't searched for again with spin–orbit coupling, so its gap with that may be too wide."]}, "run_times": {"this_property": ["Our DFT code, r²SCAN single point with Bader charges (10 atoms, 6×6×6 k-mesh): 18 s on 4 vCPUs (Intel Xeon)."]}}